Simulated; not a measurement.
{"formula": "K2PbNpS4", "space_group": "P2/m", "property": "orbital make-up of the electronic states", "method": {"name": "r²SCAN+rVV10, with Löwdin's projections of the states", "program": "our DFT code", "known_error": "In our tests on 61 crystals, our DFT code and VASP agreed within 0.05 eV on a centre and 1 point on a share nine times in ten, but another choice of orbitals often changes a share by 10 to 60% of itself, and typically moves a centre by 0.1 eV, or by 0.3 for an early metal's d and 0.7 for a metal's p."}, "notes": ["Our DFT code projects the states on free atoms' orbitals, made orthogonal by Löwdin's method, and our own script averages over energy, so counts and shares are approximate.", "A shell's centre is the mean energy of the middle 80% of its filled states, over all its element's atoms, and its marks are the means around their 10% and 90% points. Its count includes its share of the bonds, so a formally empty shell has one too.", "Energies are from the valence-band top, and states are counted down to −12 eV, or −17 for K 3p, Pb 6s, Pb 6p, Np 6d and S 3p. A shell may have gaps between its marks, so its centre is a mean and needn't be a level. Weight in a distant band can pull a mark far out, and the centre too.", "In reality the 5f states of Np are much changed by spin–orbit coupling and by correlation, which are left out, so their figures are only a rough guide.", "The shares of the highest filled and the lowest empty state are means over any states that are degenerate with them. Those within 0.3 eV can differ, since a flatter band nearby can outweigh that state.", "The rest of the states lies in shells that aren't named, such as most elements' outer s, or in no orbital, as between the atoms. Most metals' empty p shells aren't projected on, so their neighbours' counts and shares take in part of that weight.", "The d shell of Np is wide enough to take in part of the neighbours' states, so its weight in the filled states can be too high.", "These states are calculated without spin–orbit coupling, which would split Pb 6p.", "The remaining notes are on the crystal's structure and ground state.", "A partly filled 5f shell has several states in r²SCAN, and a calculation can end in one that is up to 0.1 eV per atom above the lowest, with another gap and another ranking of the magnetic orders.", "The ground state's moments on neptunium are the spins alone, without the orbital moments that spin–orbit coupling brings. The real moments on neptunium, and their order, may be quite different, or they may vanish.", "r²SCAN puts the filled 5f levels of neptunium too high and the empty ones too low, so the real gap may be much wider than r²SCAN's.", "r²SCAN+rVV10 can choose the wrong magnetic order, or give one to a crystal that really has none."], "values": {"filled_shells": {"K 3p": {"electrons_per_atom": 6.0, "centre_eV": -13.51, "lower_mark_eV": -13.9, "upper_mark_eV": -12.9}, "Pb 6s": {"electrons_per_atom": 1.9, "centre_eV": -6.46, "lower_mark_eV": -9.1, "upper_mark_eV": -0.7}, "Pb 6p": {"electrons_per_atom": 1.5, "centre_eV": null, "lower_mark_eV": null, "upper_mark_eV": -1.8}, "Np 6d": {"electrons_per_atom": 2.3, "centre_eV": null, "lower_mark_eV": null, "upper_mark_eV": -1.4}, "Np 5f": {"electrons_per_atom": 3.9, "centre_eV": -0.96, "lower_mark_eV": -2.1, "upper_mark_eV": -0.3}, "S 3p": {"electrons_per_atom": 4.8, "centre_eV": -2.13, "lower_mark_eV": -3.4, "upper_mark_eV": -1.0}}, "shares_within_0.3_eV_of_the_valence_band_top_percent": {"S 3p": 50, "Np 5f": 33, "Pb 6s": 11, "Np 6d": 3, "Pb 6p": 1, "the rest": 2}, "shares_within_0.3_eV_of_the_conduction_band_bottom_percent": {"Np 5f": 81, "S 3p": 13, "Np 6d": 2, "Pb 6p": 1, "the rest": 3}, "shares_of_the_highest_filled_state_percent": {"S 3p": 61, "Np 5f": 22, "Pb 6s": 14, "the rest": 3}, "shares_of_the_lowest_empty_state_percent": {"Np 5f": 85, "S 3p": 8, "Np 6d": 3, "Pb 6p": 1, "Pb 6s": 1, "the rest": 2}}, "structure": {"cell": {"a": 7.297, "b": 4.14, "c": 7.56, "beta": 107.89}, "sites": [["K", "1a", 0, 0, 0], ["K", "1e", 0.5, 0.5, 0], ["Pb", "1f", 0, 0.5, 0.5], ["Np", "1g", 0.5, 0, 0.5], ["S", "2m", 0.2656, 0, 0.7098], ["S", "2n", 0.2838, 0.5, 0.2948]], "relaxed_in": "r²SCAN+rVV10", "starting_structure": "a calculated one from the Alexandria database"}, "ground_state": {"method": "r²SCAN+rVV10", "program": "our DFT code", "energy_above_hull_meV_per_atom": 0, "magnetic_order": "antiferromagnetic"}, "notes_on_the_results": {"notes": ["Part of Pb 6p lies far down, among the s bands, which pull its lower mark down to −11.8 eV, and can pull its centre too, which comes out at −3.91 eV, so neither is given as a value.", "Part of Np 6d lies far down, among the s bands, which pull its lower mark down to −12.0 eV, and can pull its centre too, which comes out at −4.29 eV, so neither is given as a value.", "The highest energy at which K 3p holds most of the states is −12.99 eV, and the next band begins 0.15 eV above that."]}, "run_times": {"this_property": ["Our DFT code, r²SCAN+rVV10 single point with density of states (16 atoms, 54 k-points, 490-point k-mesh for the density of states, spin-polarised): 2.1 min on 16 vCPUs (Intel Xeon)."]}}